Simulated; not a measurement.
{"title": "Selective deposition: binding and first reactions of Hacac [acetylacetone (enol)] on bare Mo(110)", "notation": "A star marks what is bound to the surface. acac is acetylacetonato.", "series": [{"series": "Selective deposition: Hacac [acetylacetone (enol)] on each surface", "what_changes": "the surface"}, {"series": "Selective deposition: each inhibitor on bare Mo(110)", "what_changes": "the inhibitor"}], "method": {"slab": "The slab was cut from the bulk crystal, with 4 atomic layers. The lowest 2 are held at the bulk's places. For this record DFT relaxed all but the 32 held atoms of the slab's 64 (Mo₆₄), in a periodic cell of 10.89 by 10.89 Å at 109° (1.12 nm²) that is 27.5 Å high.", "dft": "Plane-wave PAW DFT, with a cutoff of 540 eV (around which the plane waves fade out), a 3×3 mesh of k-points centred on Γ, Gaussian smearing of 0.2 eV and a dipole correction. Each gas is one molecule in a box, at the same cutoff. Structures were converged on r²SCAN+rVV10's own forces, to 0.03 eV/Å unless a doubt says otherwise, by our optimiser, in which a learned potential only chooses the next point. Each energy is then a single point with a search for lower electronic states, magnetic ones included. The values in optB88-vdW, rev-vdW-DF2 and RPBE are such single points on r²SCAN+rVV10's structures, and not those methods' own minima or saddles. RPBE has no dispersion term, so can put a state that dispersion binds, as it does a large adsorbed molecule, far too high.", "search_for_poses": "Poses of the whole molecule were proposed by the learned potential PET-MAD-S 1.6.0 and another learned potential, from 240 starts and by brief heating. DFT relaxed 6 of the lowest. The bound state is the lowest that stayed whole, of those and of the reactions' own starts, and a lower one may exist.", "search_for_reactions": "The sorts of reaction were chosen by rule, from the molecule's groups and the face's sites. Each was searched with the potential PET-MAD (PET-MAD-S 1.6, learned from r²SCAN without spin), with D3(BJ) added, from many docked starts at a few sites of each kind and from the lowest poses, by climbing from half-made bonds and by driving them. DFT followed the likeliest paths of the likeliest sorts, going by their tops and by how firmly their products are held. A product is its own path's, and a lower one may lie at another site. A saddle has a negative curvature in DFT, and was followed down on both sides. No barrier was searched for between the gas, the bound state and a path's own start. A lower path, or another reaction altogether, may exist.", "warnings": "The optimiser's points go through the program's interface for dynamics, which can warn of a trajectory's energy whenever the search jumps to an unrelated structure. A real change of electronic state at a given structure shows against its single point, and is then listed as a doubt.", "states": "All of these are r²SCAN+rVV10's, unless a key names another method. An atom's number is its place in the cell, and a bonded neighbour is any atom within about 1.3 times the sum of the covalent radii, which at a saddle can be a mere contact. Energies count from the surface before the step, with any arriving gas far away. An imaginary wavenumber is from DFT's curvature along a direction that the optimiser's model gave, so its size is a lower limit. Where a molecule has no bound empty level, its LUMO is a state of its box. A d band's centre is taken from 10 eV below the Fermi level to 5 eV above. The dipole is the whole cell's, and is positive where its positive end is on top. Lists of vibrations hold the other atoms still, and so can give a smaller imaginary one. Positions are those of the molecule and the atoms that hold it, with the vacuum along +z."}, "known_errors": ["This method's transition states missed our check against measurements: r²SCAN+rVV10 put 18 of 19, mostly of small molecules on silicon and metals, lower against the gas than experiments do, and was off by 0.38 eV on average (76% of their mean size, or 3.7 decades in a rate at 250 °C), and rev-vdW-DF2 by 0.30 eV (59%). A second check judged r²SCAN+rVV10's mean errors by pass marks that we fixed beforehand. Its measurements are mostly of small molecules, and its desorptions mostly of weakly bound ones, near 200 K. The 55 free-energy barriers to desorption from metals were 22% off, mostly too high, which passes, but is no better than guessing one value for all (rev-vdW-DF2 was 30% off, mostly too low, and misses). Without Au and Ag r²SCAN+rVV10's error is 32%, which would miss. The 31 on bare oxides and graphite were 18% off, which passes (rev-vdW-DF2 was 29% off, and misses). The 20 prefactors of desorption were 1.5 decades off, mostly too high, which only just passes, but is no better than guessing one value for all. The 16 free-energy barriers to a first reaction on metals were 26% off, mostly too low, which misses (rev-vdW-DF2 was 26% off, mostly too low, and misses). The 14 free-energy barriers to a layer's decomposition on metals were 51% off, mostly too high, which misses, and is no better than guessing one value for all (rev-vdW-DF2 was 50% off, and misses). The worst was four times too high, in a perfect layer that left its fragments no free site, and 3 more layers gave no value. The 10 chances that a precursor reacts at a collision were 4.2 decades off, too high in 8, which misses, and is no better than guessing one value for all (rev-vdW-DF2 was 4.0 decades off, too high in 8, and misses). About half of those references are our estimates from the dose that saturates a face, whereas the calculation is for its best site. The 12 chances that H₂ or CH₄ reacts at a collision with a metal were 1.6 decades off, too high in 12, which passes (rev-vdW-DF2 was 1.0 decades off, too high in 10, and passes). The 43 full layers' densities were 27% off, which misses. On metals the outcome was right for 42 of 43 molecules that react on heating, and 18 of 27 that leave whole, which misses. Another 5 of its slowest cases hadn't ended. No rate was checked for a precursor of Mo, Ru or Hf, on a native oxide, or for any precursor on a layer.", "In r²SCAN+rVV10, 39 bound states moved by 0.02 eV on average (1% of the binding), and by 0.2 eV at most. The tops of 34 fastest reactions moved by 0.11 eV (11% of the barrier): four were lower by 0.1 to 0.5 eV, and three were higher, the worst by 0.8 and 1.2 eV. Once a slower reaction's top fell by 0.5 eV, which made it the fastest. Both searches share their potentials and their rules for sites, so they can miss the same path.", "Outside the rates, energies are electronic ones, extrapolated to no smearing, with no zero-point, thermal or entropy terms and no spin–orbit coupling. They hold for this slab and coverage, and the slab's size wasn't varied for this case.", "The face is one ideal slab, without steps, defects or impurities other than any that its description names, and it carries one such molecule in each cell.", "These are calculated steps on ideal slabs, and no forecast of whether or where a film grows, even where the methods agree. A rule that we built on such steps called 22 of 50 published cases of selective deposition rightly (44%), where always saying “no selectivity” gets 25."], "binding": {"value": {"quantity": "adsorption energy, which is negative where it binds. With its sign turned it's the barrier to desorption, if none lies in the way of adsorption", "eV": {"r²SCAN+rVV10": -2.92, "optB88-vdW": -2.43, "rev-vdW-DF2": -2.55, "RPBE": -0.61}, "agreement": "The slab's 3 methods with dispersion agree on the sign, and span 0.49 eV, or 17% of r²SCAN+rVV10's value. RPBE, without dispersion, has the same sign as r²SCAN+rVV10."}, "relaxed_poses_above_the_lowest_in_r²SCAN+rVV10_eV": "0.00, 0.15, 0.15, 0.18, 0.24, 0.55. These are the relaxations' own energies, before any search for a lower magnetic state.", "held_by": "2 bonds between its O and the face's Mo and 6 bonds between its C and the face's Mo", "shortest_distances_Å": {"its O to the face's Mo": 2.04, "its C to the face's Mo": 2.22}, "its_most_stretched_bond": "C–O, by 10%", "states": {"the surface alone": {"bonded_neighbours_Å": {"Mo50": "10 Mo at 2.65 to 3.15", "Mo54": "10 Mo at 2.65 to 3.14"}, "bader_charges_e": {"Mo50": -0.07, "Mo54": -0.07}, "work_function_eV": 4.74, "d_band_centres_from_the_fermi_level_eV": {"Mo50": -0.34, "Mo54": -0.34}, "dipole_e_Å": 0.08}, "the free molecule": {"bonded_neighbours_Å": {"O67": "C66 1.25", "C68": "H75 1.08, C69 1.37, C66 1.43"}, "bader_charges_e": {"O67": -1.2, "C68": -0.05}, "homo_lumo_gap_eV": {"r²SCAN+rVV10": 4.08}}, "the bound molecule": {"bonded_neighbours_Å": {"Mo50": "O67 2.04, C66 2.63, 10 Mo at 2.69 to 3.19", "Mo54": "C68 2.22, C66 2.47, C69 2.53, 10 Mo at 2.71 to 3.22", "O67": "C66 1.37, Mo50 2.04", "C68": "H75 1.08, C66 1.43, C69 1.46, Mo54 2.22"}, "bader_charges_e": {"Mo50": 0.37, "Mo54": 0.3, "O67": -1.16, "C68": -0.19, "sum over the atoms from the gas": -1.25}, "work_function_eV": 3.79, "dipole_e_Å": 0.64}}, "vibrations": {"method": "r²SCAN+rVV10, harmonic, with imaginary wavenumbers written as negative", "moving_atoms": "C5H8O2", "zero_point_energy_less_the_reactants_eV": -0.07, "wavenumbers_per_cm": [3153, 3123, 3122, 3046, 3024, 3023, 2546, 2367, 1570, 1535, 1437, 1418, 1407, 1392, 1354, 1335, 1253, 1172, 1155, 1075, 1059, 1025, 976, 935, 885, 850, 772, 690, 628, 573, 509, 461, 440, 381, 357, 314, 299, 263, 249, 237, 219, 202, 136, 125, 98]}, "positions_Å": "Mo49 3.60 5.12 12.65; Mo50 2.68 7.75 12.70; Mo53 6.35 5.15 12.66; Mo54 5.49 7.72 12.70; Mo55 4.55 10.27 12.64; C65 4.34 9.76 15.29; C66 4.25 8.38 14.72; O67 2.98 7.84 14.72; C68 5.36 7.50 14.90; C69 5.28 6.07 14.60; C70 6.34 5.21 15.21; O71 3.97 5.49 14.81; H72 5.35 10.03 15.58; H73 3.67 9.84 16.16; H74 3.92 10.59 14.64; H75 6.23 7.86 15.44; H76 6.94 4.52 14.52; H77 7.10 5.80 15.72; H78 5.88 4.50 15.90; H79 3.36 6.26 15.00"}, "reactions": [{"sort": "scission of one of its C–H bonds", "equation": "Hacac → C₅H₇O₂* + H*, by C–H scission", "reacting_bonds": {"where_the_path's_search_began": "at a C bonded to one C and three H, over one Mo atom", "bonds_to_break": ["C70–H76"], "pairs_that_the_search_drew_together": ["H76–Mo53", "C70–Mo53"]}, "outcome": "One saddle was found on the path. The product has a lower form, which a learned potential found and DFT relaxed, and the way to it wasn't calculated. The reaction energy is that form's.", "values": [{"quantity": "barrier, from the bound molecule to the highest saddle", "eV": {"r²SCAN+rVV10": 0.21, "optB88-vdW": 0.23, "rev-vdW-DF2": 0.19, "RPBE": 0.22}, "agreement": "The slab's 3 methods with dispersion span 0.04 eV, or 19% of r²SCAN+rVV10's value."}, {"quantity": "energy of the highest saddle, from the reactants apart", "eV": {"r²SCAN+rVV10": -2.71, "optB88-vdW": -2.2, "rev-vdW-DF2": -2.35, "RPBE": -0.39}, "agreement": "The slab's 3 methods with dispersion agree on the sign, and span 0.51 eV, or 19% of r²SCAN+rVV10's value. RPBE, without dispersion, has the same sign as r²SCAN+rVV10."}, {"quantity": "reaction energy with all the products on the surface, from the reactants apart", "eV": {"r²SCAN+rVV10": -3.53, "optB88-vdW": -3.0, "rev-vdW-DF2": -3.11, "RPBE": -1.12}, "agreement": "The slab's 3 methods with dispersion agree on the sign, and span 0.53 eV, or 15% of r²SCAN+rVV10's value. RPBE, without dispersion, has the same sign as r²SCAN+rVV10."}], "states": [{"state": "the path's start", "is": "a minimum", "energy_eV": -2.92, "lengths_Å": {"C70–H76": 1.15, "H76–Mo53": 2.04, "C70–Mo53": 2.55}, "bonded_neighbours_Å": {"Mo53": "H76 2.04, C69 2.40, C70 2.55, 10 Mo at 2.70 to 3.17", "C70": "H77 1.09, H78 1.09, H76 1.15, C69 1.50, Mo53 2.55", "H76": "C70 1.15, Mo53 2.04"}, "bader_charges_e": {"Mo53": 0.18, "C70": -0.03, "H76": -0.05, "sum over the atoms from the gas": -1.24}, "work_function_eV": 3.79, "dipole_e_Å": 0.64, "other_bonds_since_the_reactants": "Mo49–O71, Mo50–C66, Mo50–O67, Mo53–C69, Mo54–C66, Mo54–C68, Mo54–C69 and Mo55–H74 formed"}, {"state": "the saddle", "is": "a saddle", "energy_eV": -2.71, "lengths_Å": {"C70–H76": 1.49, "H76–Mo53": 1.82, "C70–Mo53": 2.36}, "imaginary_wavenumber_per_cm": 966, "bonded_neighbours_Å": {"Mo53": "H76 1.82, C70 2.36, C69 2.41, 10 Mo at 2.72 to 3.18", "C70": "H77 1.09, H78 1.09, C69 1.45, Mo53 2.36", "H76": "Mo53 1.82"}, "bader_charges_e": {"Mo53": 0.27, "C70": -0.12, "H76": -0.18, "sum over the atoms from the gas": -1.35}, "work_function_eV": 3.84, "dipole_e_Å": 0.61, "other_bonds_since_the_reactants": "Mo49–O71, Mo50–C66, Mo50–O67, Mo53–C69, Mo54–C66, Mo54–C68, Mo54–C69 and Mo55–H74 formed"}, {"state": "the path's end", "is": "a minimum", "energy_eV": -3.29, "lengths_Å": {"C70–H76": 2.4, "H76–Mo53": 1.93, "C70–Mo53": 2.28}, "bonded_neighbours_Å": {"Mo53": "H76 1.93, C70 2.28, C69 2.59, 10 Mo at 2.74 to 3.20", "C70": "H78 1.08, H77 1.08, C69 1.41, Mo53 2.28", "H76": "Mo53 1.93, Mo56 1.96, Mo57 1.97"}, "bader_charges_e": {"Mo53": 0.39, "C70": -0.17, "H76": -0.46, "sum over the atoms from the gas": -1.64}, "work_function_eV": 3.94, "dipole_e_Å": 0.55, "other_bonds_since_the_reactants": "Mo49–O71, Mo50–C66, Mo50–O67, Mo53–C69, Mo54–C66, Mo54–C68, Mo55–C65, Mo55–H74 and 2 more formed"}, {"state": "the settled product", "bonded_neighbours_Å": {"Mo53": "C70 2.25, C69 2.51, 10 Mo at 2.71 to 3.16", "C70": "H78 1.09, H77 1.09, C69 1.43, Mo53 2.25", "H76": "Mo60 1.91, Mo56 2.05, Mo57 2.06"}, "bader_charges_e": {"Mo53": 0.28, "C70": -0.22, "H76": -0.5}, "work_function_eV": 3.99, "dipole_e_Å": 0.52}], "vibrations_at_its_top": {"method": "r²SCAN+rVV10, harmonic, with imaginary wavenumbers written as negative", "moving_atoms": "C5H8O2", "zero_point_energy_less_the_reactants_eV": -0.2, "wavenumbers_per_cm": [3164, 3152, 3121, 3080, 3020, 2915, 2589, 1718, 1530, 1480, 1427, 1411, 1398, 1360, 1257, 1240, 1205, 1118, 1100, 1056, 1021, 965, 914, 867, 847, 800, 706, 645, 575, 533, 471, 452, 398, 369, 343, 308, 284, 259, 247, 245, 207, 135, 131, 103, -967]}, "positions_Å": {"the saddle": "Mo49 3.62 5.11 12.64; Mo50 2.68 7.74 12.71; Mo53 6.34 5.13 12.69; Mo54 5.49 7.73 12.66; Mo55 4.55 10.27 12.64; C65 4.39 9.69 15.31; C66 4.29 8.32 14.73; O67 3.02 7.78 14.73; C68 5.40 7.42 14.88; C69 5.27 5.99 14.68; C70 6.34 5.09 15.06; O71 3.96 5.44 14.82; H72 5.42 9.96 15.56; H73 3.76 9.75 16.21; H74 3.95 10.52 14.68; H75 6.28 7.78 15.40; H76 7.13 4.28 14.09; H77 7.19 5.57 15.53; H78 5.99 4.21 15.60; H79 3.37 6.23 14.99", "the settled product": "Mo49 3.63 5.12 12.64; Mo50 2.68 7.74 12.71; Mo53 6.36 5.14 12.66; Mo54 5.48 7.71 12.67; Mo55 4.54 10.27 12.63; Mo56 7.24 2.58 12.59; Mo57 9.07 5.14 12.60; Mo60 10.00 2.55 12.61; C65 4.38 9.72 15.31; C66 4.28 8.34 14.73; O67 3.01 7.80 14.73; C68 5.38 7.44 14.90; C69 5.25 6.02 14.73; C70 6.33 5.09 14.90; O71 3.96 5.46 14.83; H72 5.41 9.98 15.57; H73 3.75 9.78 16.20; H74 3.94 10.54 14.68; H75 6.28 7.80 15.38; H76 8.73 3.44 13.71; H77 7.24 5.51 15.32; H78 6.04 4.14 15.35; H79 3.35 6.25 14.99"}}, {"sort": "scission of its O–H bond", "equation": "Hacac → acac* + H*, by O–H scission", "reacting_bonds": {"where_the_path's_search_began": "over one Mo atom", "bonds_to_break": ["O71–H79"], "pairs_that_the_search_drew_together": ["H79–Mo52", "O71–Mo52"]}, "outcome": "One saddle was found on the path.", "values": [{"quantity": "barrier, from the bound molecule to the highest saddle", "eV": {"r²SCAN+rVV10": 0.72, "optB88-vdW": 0.55, "rev-vdW-DF2": 0.61, "RPBE": 0.52}, "agreement": "The slab's 3 methods with dispersion span 0.17 eV, or 24% of r²SCAN+rVV10's value."}, {"quantity": "energy of the highest saddle, from the reactants apart", "eV": {"r²SCAN+rVV10": -2.21, "optB88-vdW": -1.88, "rev-vdW-DF2": -1.94, "RPBE": -0.09}, "agreement": "The slab's 3 methods with dispersion agree on the sign, and span 0.33 eV, or 15% of r²SCAN+rVV10's value. RPBE, without dispersion, has the same sign as r²SCAN+rVV10."}, {"quantity": "reaction energy with all the products on the surface, from the reactants apart", "eV": {"r²SCAN+rVV10": -3.8, "optB88-vdW": -3.25, "rev-vdW-DF2": -3.35, "RPBE": -1.32}, "agreement": "The slab's 3 methods with dispersion agree on the sign, and span 0.55 eV, or 14% of r²SCAN+rVV10's value. RPBE, without dispersion, has the same sign as r²SCAN+rVV10."}], "notes": ["In the potential, 1 of the 16 paths that were found reached the product with no saddle."], "states": [{"state": "the saddle", "is": "a saddle", "energy_eV": -2.21, "lengths_Å": {"O71–H79": 1.27, "H79–Mo52": 2.1, "O71–Mo52": 2.24}, "imaginary_wavenumber_per_cm": 1319, "bonded_neighbours_Å": {"Mo52": "H79 2.10, O71 2.24, 10 Mo at 2.71 to 3.19", "O71": "C69 1.37, Mo52 2.24", "H79": "Mo52 2.10"}, "bader_charges_e": {"Mo52": 0.28, "O71": -1.11, "H79": 0.11, "sum over the atoms from the gas": -1.46}, "work_function_eV": 4.05, "dipole_e_Å": 0.48, "other_bonds_since_the_reactants": "Mo49–C68, Mo49–C69, Mo53–C66, Mo53–O67, Mo54–O67 and Mo58–O67 formed"}, {"state": "the path's end", "is": "a minimum", "energy_eV": -3.8, "lengths_Å": {"O71–H79": 3.3, "H79–Mo52": 1.94, "O71–Mo52": 2.33}, "bonded_neighbours_Å": {"Mo52": "H79 1.94, O71 2.33, 10 Mo at 2.66 to 3.24", "O71": "C69 1.41, Mo64 2.16, Mo52 2.33", "H79": "Mo52 1.94, Mo56 2.03, Mo51 2.04"}, "bader_charges_e": {"Mo52": 0.37, "O71": -1.14, "H79": -0.49, "sum over the atoms from the gas": -2.27}, "work_function_eV": 3.98, "dipole_e_Å": 0.52, "other_bonds_since_the_reactants": "Mo49–C66, Mo49–C68, Mo49–C69, Mo51–H79, Mo53–C66, Mo53–O67, Mo54–O67, Mo56–H79 and 4 more formed"}]}], "rates": {"about": "Rates are by transition-state theory, from each named method's energies on r²SCAN+rVV10's structures, with a value for each temperature. The spread is the range of the methods' logarithms. rev-vdW-DF2 and optB88-vdW are close kin, so their agreement shows little. Gases are ideal, with their translation, rigid rotation, symmetry number and spin. Calculated vibrations are r²SCAN+rVV10's harmonic ones, of the whole molecule and of the surface's light atoms that it engages. A small imaginary one counts as real, and any under 50 cm⁻¹ is raised to that. Estimated vibrations come from a rule of ours, which turns a gas's rigid motions into soft vibrations and is fitted to calculated ones, so their prefactors are only typical ones. On 919 calculated states, most of them outside that fit, it misses the free energy's thermal part by 12% on average (about 13-fold in a rate at 280 °C), and by far more with bulky ligands, so it's shifted to match a like calculated state where there is one. Every site is taken to cover 0.2 nm², to match the calculated one, to ignore its neighbours and to trap each molecule that strikes it while it's empty. Desorption follows from that by detailed balance. “At once” marks a constant over kT/h, about 10¹³ s⁻¹, where this theory fails and no spread is given. A reaction's rate is how fast an unreacted site is converted for good, if that were its only reaction. A product can fall back until its by-product leaves, or until a further step uses it up, which is assumed to take a second. Only the time that a site spends unreacted is counted, so a rate can exceed that step's. An H atom that splits off an arriving molecule on a metal is assumed not to return. The rate includes the wait for a molecule, so it can't exceed the collisions, and methods that all reach that limit may still differ on the barrier. Tunnelling, other conformers and a weakly bound molecule's free gliding are left out, so the spread isn't the whole error. These are single steps on an ideal face, and not rates of growth.", "celsius": [150, 250, 350, 450], "gas_pressure_Pa": 10, "log10_collisions_with_a_site_per_second": [4.4, 4.4, 4.3, 4.3], "the_whole_molecule": {"vibrations": "calculated", "entropy_of_adsorption_J_per_mol_K_at_250_C_and_1_bar": -233, "desorption": {"log10_prefactor_per_second_at_250_C": 20.3, "arrhenius_activation_energy_eV_at_250_C": {"r²SCAN+rVV10": 2.95, "rev-vdW-DF2": 2.58, "optB88-vdW": 2.46}, "log10_rate_constant_per_second": {"r²SCAN+rVV10": [-14.8, -8.1, -3.6, -0.3], "rev-vdW-DF2": [-10.4, -4.5, -0.5, 2.3], "optB88-vdW": [-9.0, -3.3, 0.4, 3.1], "spread": [5.8, 4.8, 4.0, 3.4]}}, "log10_share_of_sites_taken_if_it_did_not_react": {"r²SCAN+rVV10": [0.0, 0.0, 0.0, 0.0], "rev-vdW-DF2": [0.0, 0.0, 0.0, 0.0], "optB88-vdW": [0.0, 0.0, 0.0, 0.0], "spread": [0.0, 0.0, 0.0, 0.0]}}, "reactions": [{"equation": "Hacac → C₅H₇O₂* + H*, by C–H scission", "vibrations": "calculated", "over_its_transition_state_from_the_bound_molecule": {"log10_prefactor_per_second_at_250_C": 13.2, "arrhenius_activation_energy_eV_at_250_C": {"r²SCAN+rVV10": 0.12, "rev-vdW-DF2": 0.1, "optB88-vdW": 0.14}, "log10_rate_constant_per_second": {"r²SCAN+rVV10": [11.7, 12.0, 12.2, 12.3], "rev-vdW-DF2": [11.9, 12.2, 12.3, 12.5], "optB88-vdW": [11.6, 11.9, 12.1, 12.2], "spread": [0.3, 0.3, 0.2, 0.3]}}, "log10_reverse_rate_constant_per_second": {"r²SCAN+rVV10": [3.3, 5.3, 6.5, 7.5], "rev-vdW-DF2": [4.1, 5.8, 7.0, 7.9], "optB88-vdW": [3.6, 5.5, 6.7, 7.7], "spread": [0.8, 0.5, 0.5, 0.4]}, "log10_chance_that_a_colliding_molecule_reacts_before_it_leaves": {"r²SCAN+rVV10": [0.0, 0.0, 0.0, 0.0], "rev-vdW-DF2": [0.0, 0.0, 0.0, 0.0], "optB88-vdW": [0.0, 0.0, 0.0, 0.0], "spread": [0.0, 0.0, 0.0, 0.0]}, "log10_rate_per_site_per_second_if_it_were_the_only_reaction": {"r²SCAN+rVV10": [4.4, 4.4, 4.3, 4.3], "rev-vdW-DF2": [4.4, 4.4, 4.3, 4.3], "optB88-vdW": [4.4, 4.4, 4.3, 4.3], "spread": [0.0, 0.0, 0.0, 0.0]}}, {"equation": "Hacac → acac* + H*, by O–H scission", "vibrations": "calculated and estimated", "over_its_transition_state_from_the_bound_molecule": {"log10_prefactor_per_second_at_250_C": 13.2, "log10_rate_constant_per_second": {"r²SCAN+rVV10": [5.7, 7.1, 8.1, 8.8], "rev-vdW-DF2": [7.0, 8.1, 9.0, 9.5], "optB88-vdW": [7.7, 8.8, 9.5, 10.0], "spread": [2.0, 1.7, 1.4, 1.2]}}, "log10_rate_per_site_per_second_if_it_were_the_only_reaction": {"r²SCAN+rVV10": [4.4, 4.4, 4.3, 4.3], "rev-vdW-DF2": [4.4, 4.4, 4.3, 4.3], "optB88-vdW": [4.4, 4.4, 4.3, 4.3], "spread": [0.0, 0.0, 0.0, 0.0]}}]}, "run_times": ["placing of the adsorbate's starts, by geometry alone: 3 s on 4 vCPUs (AMD EPYC).", "relaxations with a learned potential, and not DFT, 2 runs (79 atoms): 2 to 38 s each on one shared H100.", "anneals by molecular dynamics, and relaxations with a learned potential, and not DFT, 3 runs (79 atoms): 38 to 74 s each on one shared H100.", "search for poses with the learned potential PET-MAD-S 1.6.0 and D3 (79 atoms): 996 s on 16 vCPUs (AMD EPYC).", "r²SCAN+rVV10 relaxation, with the learned potential PET-MAD choosing the steps, 10 runs (64 to 79 atoms): 94 to 504 s each on 16 vCPUs (AMD EPYC).", "r²SCAN+rVV10 single point, with a search for lower electronic states, 10 runs (64 to 79 atoms): 528 to 840 s each on 16 vCPUs (AMD EPYC).", "r²SCAN+rVV10 relaxation of a molecule in the DFT code, with the learned potential PET-MAD choosing the steps (15 atoms): 41 s on 8 vCPUs (AMD EPYC).", "r²SCAN+rVV10 single point of a molecule in the DFT code, with a search for lower electronic states (15 atoms): 29 s on 8 vCPUs (AMD EPYC).", "search for the step's paths with the learned potential PET-MAD and D3(BJ), 2 runs (79 atoms): 1,659 to 2,575 s each on 16 vCPUs (AMD EPYC).", "search for the step's paths with the learned potential PET-MAD and D3(BJ) (79 atoms): 1,277 s on 32 vCPUs (AMD EPYC).", "r²SCAN+rVV10 search for saddles and their ends in the DFT code, with the learned potential PET-MAD choosing the steps, 2 runs (79 atoms): 3,481 to 5,157 s each on 16 vCPUs (AMD EPYC).", "rev-vdW-DF2 single point of a molecule in the DFT code, with a search for lower electronic states (15 atoms): 19 s on 8 vCPUs (AMD EPYC).", "optB88-vdW single point of a molecule in the DFT code, with a search for lower electronic states (15 atoms): 19 s on 8 vCPUs (AMD EPYC).", "RPBE single point of a molecule in the DFT code, with a search for lower electronic states (15 atoms): 12 s on 8 vCPUs (AMD EPYC).", "rev-vdW-DF2 single point, with a search for lower electronic states, 3 runs (64 to 79 atoms): 320 to 405 s each on 16 vCPUs (AMD EPYC).", "optB88-vdW single point, with a search for lower electronic states, 3 runs (64 to 79 atoms): 302 to 525 s each on 16 vCPUs (AMD EPYC, Intel Xeon).", "RPBE single point, with a search for lower electronic states, 3 runs (64 to 79 atoms): 337 to 397 s each on 16 vCPUs (AMD EPYC).", "rev-vdW-DF2 single points on 3 structures in the DFT code, with a search for lower electronic states, 2 runs (79 atoms): 960 to 967 s each on 16 vCPUs (AMD EPYC).", "optB88-vdW single points on 3 structures in the DFT code, with a search for lower electronic states, 2 runs (79 atoms): 927 to 991 s each on 16 vCPUs (AMD EPYC).", "RPBE single points on 3 structures in the DFT code, with a search for lower electronic states, 2 runs (79 atoms): 930 to 1,134 s each on 16 vCPUs (AMD EPYC).", "r²SCAN+rVV10 force constants by finite differences in the DFT code, 6 runs (79 atoms): 1,792 to 2,505 s each on 16 vCPUs (AMD EPYC).", "r²SCAN+rVV10 force constants by finite differences in the DFT code (15 atoms): 761 s on 8 vCPUs (Intel Xeon)."]}